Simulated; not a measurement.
{"material": "amorphous Ge₂₂Sb₂₂Se₅₆", "nominal_atomic_percent": {"Ge": 22.0, "Sb": 22.0, "Se": 56.0}, "how_its_cells_were_made": "A learned potential (a NEP) cooled 6 melts of about 100 atoms (starting temperature 1200 K) at 0.7 K/ps, under 0.3 GPa, and another, PET-MAD, annealed them. VASP, in r²SCAN+rVV10 without spin, then relaxed each glass's atoms and volume at 0 K. The melts were cooled under a load, which was chosen to bring six trial glasses near their measured densities. So fast a quench leaves more disorder than a real glass has, and the composition may really crystallise or unmix.", "cell": "Number 5 of 6. One cell's values scatter about the glass's.", "atoms_in_the_cell": {"Ge": 22, "Sb": 22, "Se": 56}, "structure": {"method": "A learned potential's quench, last relaxed in r²SCAN+rVV10 by our DFT code.", "cubic_cell_side_angstrom": 14.345, "positions_angstrom": {"Ge": [[10.43, 5.06, 2.57], [4.32, 13.52, 9.65], [8.68, 1.58, 12.27], [3.85, 3.73, 2.66], [10.76, 11.05, 6.68], [9.84, 2.9, 14.23], [14.29, 8.01, 12.7], [3.8, 0.56, 13.75], [12.2, 0.3, 9.15], [10.68, 9.88, 3.37], [10.74, 9.56, 12.0], [7.32, 3.2, 7.54], [8.55, 6.87, 13.38], [11.42, 1.59, 1.45], [5.99, 10.4, 8.43], [10.1, 5.48, 6.33], [13.6, 9.93, 14.09], [0.39, 1.9, 6.89], [4.2, 11.01, 2.83], [0.9, 1.6, 1.19], [6.79, 4.29, 11.59], [2.52, 2.77, 8.08]], "Sb": [[13.54, 9.95, 9.54], [3.46, 11.05, 0.21], [10.5, 5.09, 12.72], [7.25, 10.16, 0.48], [0.14, 5.36, 12.94], [6.94, 7.39, 6.28], [1.47, 7.82, 2.03], [3.52, 2.99, 11.75], [2.99, 6.88, 10.59], [0.29, 13.67, 6.08], [11.95, 12.99, 12.84], [7.02, 12.39, 11.84], [7.39, 2.7, 3.97], [12.98, 7.93, 6.21], [0.16, 3.51, 4.68], [12.58, 13.45, 4.03], [8.93, 12.88, 7.51], [3.3, 11.72, 6.2], [14.06, 5.43, 1.43], [8.57, 13.24, 3.92], [3.44, 6.32, 5.06], [0.57, 5.61, 9.58]], "Se": [[11.68, 6.49, 1.09], [2.27, 3.53, 0.89], [0.8, 6.88, 4.36], [8.86, 6.74, 7.88], [2.92, 3.62, 4.89], [8.4, 0.89, 2.31], [11.37, 9.19, 8.14], [12.41, 5.51, 6.95], [13.38, 12.81, 8.19], [6.44, 2.47, 13.06], [5.92, 5.01, 6.13], [12.78, 0.67, 11.43], [8.31, 7.88, 1.18], [6.68, 1.29, 6.07], [14.27, 11.72, 12.71], [8.5, 4.32, 1.38], [2.78, 5.7, 12.91], [8.18, 10.89, 9.21], [3.48, 14.15, 7.57], [4.27, 11.14, 9.96], [5.89, 11.41, 6.33], [3.7, 13.05, 4.01], [9.78, 6.63, 4.27], [14.33, 10.03, 1.98], [9.49, 3.23, 6.3], [10.05, 12.01, 2.21], [2.87, 0.12, 11.28], [9.08, 10.01, 5.33], [8.95, 4.46, 10.63], [8.69, 13.62, 13.33], [5.38, 2.05, 2.33], [12.41, 7.98, 11.09], [6.59, 10.66, 2.94], [9.82, 0.13, 9.31], [10.97, 11.59, 10.81], [0.58, 8.38, 7.91], [0.59, 1.22, 3.49], [1.82, 13.92, 0.49], [1.24, 3.09, 10.32], [13.39, 2.26, 14.28], [6.3, 6.23, 12.87], [1.69, 5.07, 7.32], [8.63, 8.61, 11.67], [1.7, 9.04, 11.43], [5.0, 9.08, 14.03], [4.34, 6.05, 2.57], [10.59, 0.03, 5.35], [5.55, 8.08, 8.43], [6.51, 14.31, 10.13], [5.01, 4.11, 9.93], [12.66, 2.32, 8.03], [3.14, 9.42, 4.22], [5.27, 12.91, 14.11], [12.52, 10.93, 4.99], [11.6, 3.18, 3.36], [11.22, 9.85, 14.28]]}}, "density": {"method": "The volume that VASP's r²SCAN+rVV10 gave after the learned potential's quench.", "known_error": "It was about 4% under the measured density in 32 chalcogenide glasses and films.", "g_per_cm3": 4.89}, "thermal_conductivity": {"method": "Calculated by the harmonic theory of Allen and Feldman, in r²SCAN+rVV10 without spin, by our plane-wave PAW DFT code. That relaxed the cell's atoms again at its volume, to 0.003 eV/Å, and found its force constants by perturbation theory, at 300 eV and Γ. They were interpolated to 4×4×4 wavevectors, with the long-ranged forces of the Born charges. A mode's diffusivity sums its couplings to the others by the heat flux, and we gave that sum's delta function a Gaussian's standard deviation of 0.37 meV, which is four spacings of the lower half of the modes. The modes have Bose–Einstein statistics, and the structure is frozen at every temperature. Anharmonicity, the long free paths of sound waves, any electrons' heat and a film's interfaces are left out.", "known_error": "It usually reads low, and it failed its check on changes. For about 35 chalcogenide glasses and films at room temperature, it gave a median of about 0.75 of the measured value, and 0.6 to 1.15 for eight in ten. Most bulk selenides read about 0.7, as did Ge₂Sb₂Te₅, the best-measured film, while one laboratory's films and two Te-rich glasses mostly read high. It followed the changes among bulk Ge–Ga–Se glasses, but among like tellurides it did worse than assuming none. Other temperatures are unchecked, and many such glasses soften or crystallise below 600 K.", "at_300_k_w_per_m_k": 0.165, "along_x_y_and_z_at_300_k_w_per_m_k": [0.153, 0.182, 0.161], "by_temperature_w_per_m_k": {"100 K": 0.15, "150 K": 0.159, "200 K": 0.162, "250 K": 0.164, "300 K": 0.165, "400 K": 0.166, "500 K": 0.167, "600 K": 0.167}}, "dielectric_response": {"method": "Perturbation theory in r²SCAN+rVV10 by our DFT code, on one shifted k-point, with the ions' part from the harmonic modes at Γ. One soft mode can dominate that part in a cell.", "known_error": "These weren't checked against measurements, and defect levels in a quenched cell's gap can inflate them. In 99 chalcogenide cells the electronic constant was a median 6% above that of a method in VASP, and the static one 9%. In this cell, the program warned that the k-points may be too few for this response.", "electronic_dielectric_constant": 10.5, "static_dielectric_constant": 27.3, "mean_born_charges_e": {"Ge": 2.15, "Sb": 2.75, "Se": -1.93}}, "run_times": ["r²SCAN+rVV10 relaxation, perturbation theory with a field and Allen–Feldman sums in our DFT code (100 atoms): 912 s on 16 vCPUs (AMD EPYC)."]}